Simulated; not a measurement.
{"series": "La in the voids of amorphous Ti–Si–N with 43 to 50% N", "what_changes": "the share of Si", "about": "These values are gathered from the members' own records, and the series may have further members that aren't given here. A pair of members is compared in the methods that have both. The methods disagree on it if two put it in opposite orders, each by more than any stated margin, and it's otherwise too close to tell if one is within that margin. Signs are counted likewise. A percentage is null where the mean size is within the margin. Agreement between methods doesn't show that they're right.", "quantities": [{"quantity": "the mean solution energy of an extra atom that was put into a void, against its element, in eV", "methods_and_checks": ["Plane-wave PAW DFT, on paths that a learned potential proposed, in cells of 100 to 120 atoms that learned potentials quenched. The other methods are single points on them, and PBEsol's and RPBE's are scaled to their own volumes. This missed its check. It rests on three loose measurements of Cu's activation energy, with a mark of 25% on average. The last probably includes the energy of solution, and our mean top over the element is 58% under it. We found no value that we could use for amorphous Ta–N, Ta–Si–N, Ti–Si–N, W–N or a carbide. In 32 scored cases in metallic glasses the same barrier was on average 53% off, and too low in all. So these single hops' barriers and rates shouldn't be taken for those of long-range diffusion. No solution energy was checked. Sites differ, so in nitrides and carbides a case's mean solution energy has a standard error of about 0.24 eV (34% of its typical size), and its mean barrier one of 0.23 eV (18%). In other hosts those are 0.16 eV (26%) and 0.18 eV (16%)."], "members": [{"member": "amorphous TiN", "note": "3 of 4 places gave a value. In 1 of 4 places it took a host atom's site. Its record has doubts on 1 of 4 places.", "r²SCAN": 0.73, "PBEsol": 0.13, "RPBE": 0.81}, {"member": "amorphous Ti₃₅Si₂₂N₄₃"}]}, {"quantity": "the mean barrier of the lowest single hop that was found from where it came to rest, in eV", "methods_and_checks": ["Plane-wave PAW DFT, on paths that a learned potential proposed, in cells of 100 to 120 atoms that learned potentials quenched. The other methods are single points on them, and PBEsol's and RPBE's are scaled to their own volumes. This missed its check. It rests on three loose measurements of Cu's activation energy, with a mark of 25% on average. The last probably includes the energy of solution, and our mean top over the element is 58% under it. We found no value that we could use for amorphous Ta–N, Ta–Si–N, Ti–Si–N, W–N or a carbide. In 32 scored cases in metallic glasses the same barrier was on average 53% off, and too low in all. So these single hops' barriers and rates shouldn't be taken for those of long-range diffusion. No solution energy was checked. Sites differ, so in nitrides and carbides a case's mean solution energy has a standard error of about 0.24 eV (34% of its typical size), and its mean barrier one of 0.23 eV (18%). In other hosts those are 0.16 eV (26%) and 0.18 eV (16%)."], "members": [{"member": "amorphous TiN", "note": "3 of 4 places gave a value. In 1 of 4 places it took a host atom's site. Its record has doubts on 1 of 4 places.", "r²SCAN": 2.2, "PBEsol": 2.25, "RPBE": 1.97}, {"member": "amorphous Ti₃₅Si₂₂N₄₃"}]}, {"quantity": "the mean energy at that hop's top, against the guest's element, in eV", "methods_and_checks": ["Plane-wave PAW DFT, on paths that a learned potential proposed, in cells of 100 to 120 atoms that learned potentials quenched. The other methods are single points on them, and PBEsol's and RPBE's are scaled to their own volumes. This missed its check. It rests on three loose measurements of Cu's activation energy, with a mark of 25% on average. The last probably includes the energy of solution, and our mean top over the element is 58% under it. We found no value that we could use for amorphous Ta–N, Ta–Si–N, Ti–Si–N, W–N or a carbide. In 32 scored cases in metallic glasses the same barrier was on average 53% off, and too low in all. So these single hops' barriers and rates shouldn't be taken for those of long-range diffusion. No solution energy was checked. Sites differ, so in nitrides and carbides a case's mean solution energy has a standard error of about 0.24 eV (34% of its typical size), and its mean barrier one of 0.23 eV (18%). In other hosts those are 0.16 eV (26%) and 0.18 eV (16%)."], "members": [{"member": "amorphous TiN", "note": "3 of 4 places gave a value. In 1 of 4 places it took a host atom's site. Its record has doubts on 1 of 4 places.", "r²SCAN": 2.93, "PBEsol": 2.38, "RPBE": 2.78}, {"member": "amorphous Ti₃₅Si₂₂N₄₃"}]}]}